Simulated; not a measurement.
{"formula": "LiDyS2", "space_group": "R-3m", "property": "lattice thermal conductivity", "of": {"temperature_K": 300}, "method": {"name": "the phonons' Boltzmann equation with three-phonon, four-phonon and isotope scattering, and wave-like tunnelling between branches, on forces from r²SCAN", "program": "Our DFT code, phono3py 4.13 and FourPhonon 1.3, with our own scripts for the force constants", "known_error": "In our tests near 300 K, some in PBEsol, crystals that were too anharmonic for this method or had imaginary modes came out at 0.3 to 4 times the measured value."}, "notes": ["The crystal is taken as perfectly ordered, and any mixing of its elements on one kind of site, as in a solid solution, would usually lower the conductivity, and greatly if their masses differ widely.", "Wavevectors q are in the reciprocal axes of the conventional cell.", "Our tests of these vibrations against measurement had no crystal with a partly filled 4f shell in the core.", "The remaining notes are on the crystal's structure and ground state.", "Dy is calculated as trivalent, with its 4f electrons held in the core, so their moment and levels are left out. Its PAW file is pslibrary's, regenerated with an added f projector that was set by agreement with VASP.", "The gap in r²SCAN is usually too narrow, but the 4f levels that are left out, above all Pr's and Tb's, can really lie inside a wide gap, and make the real one narrower still."], "caution": "Some of these results are doubtful; see the notes after them.", "structure": {"cell": {"a": 3.903, "c": 18.51}, "sites": [["Li", "3a", 0, 0, 0], ["Dy", "3b", 0, 0, 0.5], ["S", "6c", 0, 0, 0.2498]], "relaxed_in": "r²SCAN", "starting_structure": "a calculated one from the Materials Project"}, "values": {"conductivity_W_per_m_K": null}, "ground_state": {"method": "r²SCAN", "program": "our DFT code", "energy_above_hull_meV_per_atom": 0, "magnetic_order_without_4f_moments": "none"}, "notes_on_the_results": {"notes": ["The conductivity isn't settled, since at 300 K the calculated widths of its phonons are on average 11.8% of their frequencies, and we trust this perturbation theory only up to 8%. Without four-phonon scattering, whose calculated rates are unsure once they are so high, the mean width would be 4.1%. The fitted force constants give no imaginary phonon.", "The solution itself came to 1.96 W/(m K), as a mean over directions. That and the figures below may be far off, and count as no values. In our tests, crystals that were too anharmonic mostly came out at 0.4 to 0.9 times their measured conductivities, but CuI at 4 times. The force constants were fitted to the forces in 108 randomly displaced supercells, with Born charges found by perturbation theory in our DFT code with r²SCAN.", "By direction, the solution came to 2.39 W/(m K) in the plane of a and b, and 1.10 along c.", "The heat capacity is 1.89 MJ/(m³ K). In displacements as large as classical thermal motion's, the cubic forces are 20% of the harmonic ones. The strongest bonds set that figure, which says little of a loosely held atom. Over all the modes, most of which carry little heat, the phonons' widths are on average 11.8% of their frequencies, and would be 4.1% without four-phonon scattering. Four-phonon collisions make 21% of the scattering of those that carry the heat.", "Half of the heat is carried by phonons below 66 cm⁻¹, and nine tenths below 131, in a spectrum that reaches 359. Half is carried by free paths of over 11 nm, in modes that hold 1.8% of the heat capacity. Half is carried by phonons that are faster than 2.4 km/s, and half by those that live longer than 4.0 ps. These medians follow whichever modes still carry the heat, so more scattering can raise them. Those figures are of the mean over directions. In the worst one, half of the heat is carried by modes that hold 0.14% of the heat capacity, and the carriers' velocities have a median component that way of 1.9 km/s, and their lifetimes a median of 8.9 ps. In the best, those are 1.3%, 1.9 km/s and 3.8 ps.", "By frequency, in steps of 25 cm⁻¹ from zero, the shares of the heat are 14, 22, 24, 20, 8, 1, 1, 0, 1 and 3%, with 5% above 250. By branch, counted from the lowest at each wavevector, the first 6 carry 10, 42, 38, 0, 0 and 0%, and the other 6 together 9%.", "These are the 8 modes with the largest shares of the heat on this mesh of 3,249 wavevectors, each with its number of equivalent wavevectors, its frequency, speed and lifetime, and their joint share: branch 3 at q = (1/19, 0, 0), ×6, 26 cm⁻¹, 5.0 km/s, 24 ps, 5.1%; branch 2 at q = (1/19, 0, 0), ×6, 16 cm⁻¹, 3.0 km/s, 40 ps, 3.1%; branch 2 at q = (1/19, 0, 1/3), ×6, 22 cm⁻¹, 2.6 km/s, 50 ps, 3.0%; branch 3 at q = (0, 0, 1/3), ×2, 24 cm⁻¹, 3.9 km/s, 48 ps, 2.8%; branch 2 at q = (0, 1/19, 1/3), ×6, 22 cm⁻¹, 2.8 km/s, 29 ps, 1.9%; branch 1 at q = (1/19, 0, 1/3), ×6, 22 cm⁻¹, 2.7 km/s, 27 ps, 1.7%; branch 2 at q = (1/19, 1/19, 2/3), ×12, 40 cm⁻¹, 2.4 km/s, 23 ps, 1.5%; branch 3 at q = (1/19, 1/19, 0), ×6, 45 cm⁻¹, 4.7 km/s, 8.5 ps, 1.3%. The modes nearest Γ also stand for the longer waves that the mesh misses, so their shares, and those of the lowest frequencies, depend on the mesh. The four-phonon rates are sampled at random, so the lifetime and share of a mode that is scattered mostly that way can be far off.", "It would be 31% higher without four-phonon scattering, the same with one isotope of each element, and 1% lower by relaxation times, which treat every collision as resisting the flow. Tunnelling between modes gives 9% of it, or 0.17 W/(m K), which is left out of the shares of the heat above. Our own correction for the longest sound waves, which phono3py's mesh samples poorly, gives 8% of the conductivity. In grains of 100 nm, whose walls scatter every phonon, it is 1.61 W/(m K), or 82% as much. That includes 0.17 W/(m K) of tunnelling, which was calculated again with the walls' scattering added to the modes' widths. Of the heat in those grains, tunnelling aside, half is carried below 73 cm⁻¹ and nine tenths below 217, and the lowest three branches carry 88%. With tunnelling, the conductivity within such a grain is 2.01 W/(m K) along a, 2.01 along b and 0.80 along c. Tunnelling isn't calculated again for the mean values without four-phonon scattering and with one isotope of each element, but is held at 0.17 W/(m K).", "By the fitted force constants, the lowest optical mode at Γ is 138 cm⁻¹, moving the atoms mostly perpendicular to c, with 82% of its kinetic energy on Li and 12% on Dy; and the lowest mode of the waves that double the cell, at q = (0, 0, 3/2), is 37 cm⁻¹, moving the atoms mostly perpendicular to c, with 78% of its kinetic energy on Dy and 22% on S. Under 40 cm⁻¹ the fit can be off by tens of cm⁻¹, and can hide a weak instability. A mode can be low because its atoms are heavy, so these shares needn't show which atom is held most loosely.", "At 300 K its phonons are strongly damped. Heat then also shifts their frequencies, which is left out, and can change the value by a third or more. The 4f levels of Dy, which scatter phonons and hold heat in a real crystal, are left out.", "A separate calculation of its harmonic spectrum, by frozen waves, found no imaginary mode at its own wavevectors.", "The remaining notes are on the crystal's structure and ground state.", "Only estimates put some other structures of this formula higher, so one may still be lower. They rest partly on a stored DFT result in VASP's r²SCAN, shifted by a fit to the scale of our DFT code's r²SCAN, and partly on a structure that a learned potential relaxed, and DFT didn't."]}, "run_times": {"this_property": ["Drawing of randomly displaced supercells: 1 s on 4 vCPUs (Intel Xeon).", "Our DFT code, r²SCAN single point, 14 runs: from 8 s to 14 s (both of those: 32 atoms, 18 k-points) on 16 vCPUs (AMD EPYC), summing to 2.6 min.", "Our DFT code, r²SCAN single point, 98 runs: from 10 s (16 atoms, 25 k-points) to 23 s (32 atoms, 12 k-points) on 4 vCPUs (AMD EPYC), summing to 25 min.", "Our DFT code, r²SCAN DFPT permittivity and Born charges with their ground state (4 atoms, 108 k-points, 864-point k-mesh for the field's response in a reduced basis, 1,176-point k-mesh for the sum of the electric susceptibility): 90 s on 4 vCPUs (AMD EPYC).", "phono3py and FourPhonon, phonon Boltzmann transport with three-phonon scattering and randomly sampled four-phonon processes, after a fit of force constants to given forces (4 atoms, 3,249 three-phonon q-points): 2.0 min on 16 vCPUs (AMD EPYC).", "Together these used 3.0 vCPU-hours."]}}